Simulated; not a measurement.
{"property": "segregation of a dopant, solute or vacancy to a planar fault", "host": "Ti", "host_structure": "hcp", "fault": "I2 stacking fault on (0 0 0 1)", "guest": "Mn on a site of Ti", "series": ["Guests on sites of Ti at the I2 stacking fault on (0 0 0 1) in hcp Ti"], "definition": "A segregation energy is that of the cell with the guest at a site, less that with it at the reference, 10.5 Å from the fault's middle. A negative one means that the fault binds the guest.", "method": "r²SCAN, with plane waves and PAW, in a fixed periodic cell of 120 sites, in which the faults lie 23 Å apart and the guest 10.2 Å from its images. The learned potential PET-MAD, which knows no charge, relaxed 15 starts, with the guest or its neighbours pushed off each site. r²SCAN relaxed every atom, from each ideal site and from a form off it, keeping each start's symmetry. The plane waves faded out smoothly about a cutoff of 480 eV, with Gaussian smearing of 0.2 eV, and energies are taken to zero width. It was relaxed on 3×3×1 k-points, and its energy is on 6×6×2. The DFT code's search for lower electronic states ran on each final structure, on the coarser mesh, and included magnetic ones. PBEsol and RPBE repeated the main sites as single points on r²SCAN's structures, at 360 and 360 eV. The structures were scaled by 0.989 for PBEsol and 1.011 for RPBE, which brings the pure host to that functional's own volume. There is no spin–orbit coupling, and no vibration or temperature. Neighbours are listed out to 3.51 Å, or to 1.22 times the nearest one's distance if that is more.", "known_errors": "No segregation energy has been checked directly. The changes that they imply in an intrinsic fault's energy missed their check against four measured alloys of Cu and Ag, with 5 to 10% of solute: all fell, as measured, but the median error was 75% (8 mJ/m²), and the three of Cu fell too far. Wider or longer cells, or denser k-meshes, moved the energies of ten substitutional solutes in nonmagnetic elemental metals by 0.005 eV (5%) on average, and at most by 0.02. Larger cells weren't tried in compounds. A search with three times the starts and no symmetry changed one of 13 cases drawn at random, none of them an interstitial, by over 0.01 eV. That was Ni in TiN, by 0.06, which can leave its site in several directions. A metal's expansion is an estimate, corrected by the finer mesh's stress and a guessed stiffness, and can differ by 0.05 Å from its relaxed structure's.", "doubts": ["Some of these results are doubtful; see the notes after them."], "segregation_energy_on_the_site_nearest_the_fault's_middle_eV": {"r2SCAN": -0.127, "PBEsol": -0.038, "RPBE": -0.062}, "agreement": "The methods agree on the sign. They span 0.089, or 118% of their mean size.", "lowest_site_near_the_fault": {"height_ang": -3.51, "segregation_energy_eV": {"r2SCAN": -0.134, "PBEsol": -0.097, "RPBE": -0.087}}, "sites": [{"height_ang": -1.17, "segregation_energy_eV": {"r2SCAN": -0.127, "PBEsol": -0.038, "RPBE": -0.062}, "r2SCAN": {"without_the_guest": {"stacking": "cubic", "neighbours_ang": "3 Ti at 2.888, 3 Ti at 2.895, 6 Ti at 2.936"}, "neighbours_ang": "6 Ti at 2.880, 6 Ti at 2.931", "move_off_the_site_ang": 0.01, "moment_muB": 3.62, "segregation_on_the_coarser_mesh_eV": -0.111}}, {"height_ang": -3.51, "segregation_energy_eV": {"r2SCAN": -0.134, "PBEsol": -0.097, "RPBE": -0.087}, "r2SCAN": {"without_the_guest": {"stacking": "hexagonal", "neighbours_ang": "3 Ti at 2.883, 3 Ti at 2.888, 6 Ti at 2.936"}, "neighbours_ang": "3 Ti at 2.843, 3 Ti at 2.860, 6 Ti at 2.935", "move_off_the_site_ang": 0.01, "moment_muB": 3.6, "segregation_on_the_coarser_mesh_eV": -0.125}}, {"height_ang": -5.84, "segregation_energy_eV": {"r2SCAN": -0.016}, "r2SCAN": {"without_the_guest": {"stacking": "hexagonal", "neighbours_ang": "3 Ti at 2.868, 3 Ti at 2.883, 6 Ti at 2.936"}, "neighbours_ang": "5 Ti at 2.849, 1 Ti at 2.852, 6 Ti at 2.928", "move_off_the_site_ang": 0.01, "moment_muB": 3.59, "segregation_on_the_coarser_mesh_eV": -0.017}}, {"height_ang": -8.16, "segregation_energy_eV": {"r2SCAN": 0.005}, "r2SCAN": {"without_the_guest": {"stacking": "hexagonal", "neighbours_ang": "3 Ti at 2.868, 3 Ti at 2.876, 6 Ti at 2.936"}, "neighbours_ang": "3 Ti at 2.844, 3 Ti at 2.850, 6 Ti at 2.926", "move_off_the_site_ang": 0.0, "moment_muB": 3.6, "segregation_on_the_coarser_mesh_eV": 0.006}}, {"height_ang": -10.48, "role": "the reference", "stands_at_eV": 0.0, "r2SCAN": {"without_the_guest": {"stacking": "hexagonal", "neighbours_ang": "3 Ti at 2.871, 3 Ti at 2.876, 6 Ti at 2.936"}, "neighbours_ang": "6 Ti at 2.849, 6 Ti at 2.925", "move_off_the_site_ang": 0.0, "moment_muB": 3.6}}], "change_in_the_fault's_energy_for_each_percent_of_those_sites_mJ_per_m2": {"about": "It's an estimate for dilute guests spread at random, with no segregation. One part sums the energies on the 6 atomic planes of Ti nearest the fault, and is uncertain by about 0.6, from the reference alone. The other is from the fault's own stress, as each per cent changes the lattice by −0.049%, taken as alike along all axes.", "r2SCAN": -12.3, "its_parts": {"from_the_sites": -11.9, "from_the_lattice": -0.4}}, "relaxation_volume_at_the_reference_from_the_cell's_pressure_r2SCAN_ang3": -2.6, "clean_fault_r2SCAN": {"energy_mJ_per_m2": 343, "expansion_along_the_normal_ang": 0.08, "volume_for_each_site_ang3": 17.38}, "perfect_crystal_r2SCAN": {"space_group": "P6_3/mmc (194)", "unstrained_cell_to_which_the_indices_refer": {"a_ang": 2.936, "b_ang": 2.936, "c_ang": 4.639, "alpha": 90.0, "beta": 90.0, "gamma": 120.0}, "bulk_modulus_at_fixed_shape_and_sites_GPa": 117}, "structures_r2SCAN": {"about": "The atoms are those nearest the guest, in Å from it, with z along the fault's normal.", "cell_ang": [[8.808, -5.085, 0.0], [0.0, 10.17, 0.0], [-1.468, -0.848, 23.278]], "at_a_height_of_-1.17_ang": ["Mn 0.000 0.000 0.000", "Ti -1.463 0.847 2.330", "Ti -1.440 -0.834 -2.350", "Ti 1.441 -0.830 -2.351", "Ti -0.001 1.664 -2.351", "Ti 1.470 0.848 2.329", "Ti 0.002 -1.691 2.332", "Ti 1.464 -2.537 -0.020", "Ti -1.465 2.537 -0.020", "Ti 1.466 2.539 -0.020", "Ti -2.932 -0.001 -0.021", "Ti 2.933 0.000 -0.019", "Ti -1.466 -2.540 -0.020", "Ti -2.958 -1.708 2.353", "Ti 2.962 -1.708 2.353", "Ti 0.003 3.418 2.356", "Ti -2.963 1.710 -2.367", "Ti -0.001 -3.422 -2.368", "Ti 2.964 1.710 -2.368", "Ti 0.001 0.000 -4.666", "Ti 0.003 1.691 4.657", "Ti -1.466 -0.845 4.659", "Ti 1.470 -0.844 4.657", "Ti -1.469 -4.218 2.331", "Ti 1.474 -4.217 2.330", "Ti -4.387 0.836 2.333", "Ti -2.915 3.386 2.330", "Ti -1.457 4.233 -2.342", "Ti 2.938 -3.379 -2.342", "Ti 4.395 -0.856 -2.342"], "at_the_reference": ["Mn 0.000 0.000 0.000", "Ti 1.453 -0.839 -2.302", "Ti 0.000 1.677 -2.302", "Ti -1.453 -0.839 -2.302", "Ti -1.454 -0.840 2.303", "Ti 1.454 -0.839 2.303", "Ti 0.000 1.679 2.303", "Ti 1.491 2.517 -0.004", "Ti 2.925 0.033 -0.004", "Ti -1.433 -2.549 -0.004", "Ti -2.925 0.033 -0.004", "Ti 1.434 -2.550 -0.004", "Ti -1.491 2.517 -0.004", "Ti 2.957 1.707 2.333", "Ti 0.000 -3.414 2.333", "Ti -2.957 1.707 2.333", "Ti 2.957 1.707 -2.333", "Ti 0.000 -3.415 -2.334", "Ti -2.957 1.708 -2.334", "Ti 0.000 0.000 4.597", "Ti 0.001 0.000 -4.605", "Ti -4.393 -0.839 2.317", "Ti -2.923 -3.385 2.317", "Ti 2.923 -3.385 2.317", "Ti 2.923 -3.384 -2.317", "Ti 4.393 -0.840 -2.317", "Ti -1.470 4.224 2.317", "Ti -1.469 4.224 -2.317", "Ti 1.469 4.224 -2.317", "Ti -4.384 -2.531 -0.003"]}, "notes_on_the_results": {"doubts": ["r²SCAN gave the host's atoms moments of up to 0.42 μB, though it isn't a magnet. It tends to overstate metals' magnetism."]}, "run_times": ["r²SCAN relaxation of the perfect crystal, in the DFT code (2 atoms): 17 s on 8 vCPUs (AMD EPYC).", "r²SCAN relaxation of a fault, with single points of it and of the perfect crystal, in the DFT code (10 atoms): 127 s on 16 vCPUs (AMD EPYC).", "a search of a guest's sites and forms on the learned potential PET-MAD (120 atoms): 44 s on 16 vCPUs (Intel Xeon).", "r²SCAN runs of the wide cell without a guest, in the DFT code, 2 runs (120 atoms): 105 to 194 s each on 16 vCPUs (AMD EPYC, Intel Xeon 6975P-C).", "r²SCAN relaxation and single point of a guest at one site, in the DFT code (120 atoms): 3,996 s on 32 vCPUs (Intel Xeon).", "r²SCAN relaxation and single point of a guest at one site, in the DFT code, 9 runs (120 atoms): 91 to 203 s each on one H100.", "PBEsol search for the perfect crystal's volume, in the DFT code (2 atoms): 5 s on 8 vCPUs (AMD EPYC).", "PBEsol single points on r²SCAN's structures, in the DFT code, 2 runs (120 atoms): 700 to 747 s each on 16 vCPUs (Intel Xeon 6975P-C).", "PBEsol single points on r²SCAN's structures, in the DFT code (120 atoms): 29 s on one H100.", "RPBE search for the perfect crystal's volume, in the DFT code (2 atoms): 7 s on 8 vCPUs (AMD EPYC).", "RPBE single points on r²SCAN's structures, in the DFT code, 2 runs (120 atoms): 948 to 1,029 s each on 16 vCPUs (AMD EPYC 9755).", "RPBE single points on r²SCAN's structures, in the DFT code (120 atoms): 32 s on one H100."]}